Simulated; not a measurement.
{"formula": "Ti4Ta2C5", "space_group": "C2/m", "property": "orbital make-up of the electronic states", "method": {"name": "r²SCAN, with Löwdin's projections of the states", "program": "our DFT code", "known_error": "In our tests on 61 crystals, our DFT code and VASP agreed within 0.05 eV on a centre and 1 point on a share nine times in ten, but another choice of orbitals often changes a share by 10 to 60% of itself, and typically moves a centre by 0.1 eV, or by 0.3 for an early metal's d and 0.7 for a metal's p."}, "notes": ["Our DFT code projects the states on free atoms' orbitals, made orthogonal by Löwdin's method, and our own script averages over energy, so counts and shares are approximate.", "A shell's centre is the mean energy of the middle 80% of its filled states, over all its element's atoms, and its marks are the means around their 10% and 90% points. Its count includes its share of the bonds, so a formally empty shell has one too.", "Energies are from the Fermi level, and states are counted down to −17 eV. A shell may have gaps between its marks, so its centre is a mean and needn't be a level. Weight in a distant band can pull a mark far out, and the centre too.", "Densities of states are of both spins, and are converged to about 5%, except beside narrow peaks and in dips. Those at the Fermi level are averaged over about 0.1 eV, so beside a steep edge they take in its tail.", "The rest of the states lies in shells that aren't named, such as most elements' outer s, or in no orbital, as between the atoms. Most metals' empty p shells aren't projected on, so their neighbours' counts and shares take in part of that weight.", "These states are calculated without spin–orbit coupling, which would split Ta 5d."], "values": {"filled_shells": {"Ti 3d": {"electrons_per_atom": 2.8, "centre_eV": -3.01, "lower_mark_eV": null, "upper_mark_eV": -0.6}, "Ta 5d": {"electrons_per_atom": 3.8, "centre_eV": null, "lower_mark_eV": null, "upper_mark_eV": -1.0}, "C 2p": {"electrons_per_atom": 3.4, "centre_eV": -3.89, "lower_mark_eV": -5.7, "upper_mark_eV": -2.3}}, "states_at_the_fermi_level_per_eV_per_atom": 0.32, "mean_states_per_eV_per_atom_in_ranges_from_the_fermi_level": {"−1.5 to 0 eV": 0.32, "−0.3 to 0 eV": 0.28, "0 to 0.3 eV": 0.37, "0 to 1.5 eV": 0.35}, "shares_at_the_fermi_level_percent": {"Ti 3d": 62, "Ta 5d": 22, "C 2p": 13, "the rest": 3}, "states_at_the_fermi_level_per_eV_per_atom_of_its_element": {"Ti 3d": 0.55, "Ta 5d": 0.38, "C 2p": 0.09}}, "structure": {"cell": {"a": 5.374, "b": 9.313, "c": 5.345, "beta": 109.67}, "sites": [["Ti", "8j", 0.239, 0.1778, 0.247], ["Ta", "4i", 0.236, 0, 0.7651], ["C", "2a", 0, 0, 0], ["C", "4g", 0, 0.3323, 0], ["C", "4h", 0, 0.1684, 0.5]], "relaxed_in": "r²SCAN", "starting_structure": "a calculated one, made by putting other elements into a structure from the Materials Project or the Crystallography Open Database and relaxing it with the learned potential PET-OMat"}, "ground_state": {"method": "r²SCAN", "program": "our DFT code", "energy_above_hull_meV_per_atom": 0, "magnetic_order": "none"}, "notes_on_the_results": {"notes": ["Part of Ta 5d lies far down, among the s bands, which pull its lower mark down to −9.9 eV, and can pull its centre too, which comes out at −4.15 eV, so neither is given as a value.", "Part of Ti 3d lies far down, among the s bands, which pull its lower mark down to −7.9 eV, so that isn't given as a value.", "Within 1.5 eV of the Fermi level the density of states, per eV and atom and averaged over about 0.1 eV, is highest (0.57) at −1.35 eV. It stays above half of that from −1.53 to −1.07 eV. Within 1.5 eV of the Fermi level it is lowest (0.18) at +0.55 eV."]}, "run_times": {"this_property": ["Our DFT code, r²SCAN single point with density of states (11 atoms, 448 k-points, 2,925-point k-mesh for the density of states): 24 s on 16 vCPUs (AMD EPYC)."]}}